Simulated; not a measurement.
{"formula": "Na4CrO5", "space_group": "I4", "property": "effective masses", "method": {"name": "r²SCAN without spin–orbit coupling or phonons, as the bare bands' conductivity masses, averaged over each edge's carriers at 300 K", "program": "The DFT code and BoltzTraP2 26.3.1"}, "notes": ["A carrier's mass is the harmonic mean over directions.", "The distance to the next band is the least at one k-point, among the states within 0.1 eV of the edge.", "Values are capped at 50 mₑ. A heavier mass is only rough, and the interpolation's noise can make it far too light.", "Coordinates of k are in the reciprocal axes of the conventional cell.", "The remaining notes are on the crystal's structure and ground state.", "The gap in r²SCAN is typically 20 to 30% too narrow, by our tests."], "caution": "Some of these results are doubtful; see the notes after them.", "structure": {"cell": {"a": 6.995, "c": 4.851}, "sites": [["Na", "8c", 0.0963, 0.3003, 0], ["Cr", "2a", 0, 0, 0.4412], ["O", "2a", 0, 0, 0.0984], ["O", "8c", 0.0758, 0.2381, 0.5214]], "relaxed_in": "r²SCAN", "starting_structure": "a calculated one from the Alexandria database"}, "values": {"electron_mass_mₑ": 27, "electron_masses_by_direction_mₑ": {"in the ab plane": 18, "along c": "over 50"}, "electron_density_of_states_mass_mₑ": 33, "effective_density_of_conduction_states_at_300_K_per_cm3": 4.7e+21, "conduction_bottom_at": "zone-boundary point k = (0.5, 0, 0.5)", "distance_to_the_next_conduction_band_eV": 0.31, "hole_mass_mₑ": 19, "hole_masses_by_direction_mₑ": {"in the ab plane": 17, "along c": 23}, "hole_density_of_states_mass_mₑ": 20, "effective_density_of_valence_states_at_300_K_per_cm3": 2.3e+21, "valence_top_at": "zone-boundary point k = (1, 0, 0)", "distance_to_the_next_valence_band_eV": 0.72}, "ground_state": {"method": "r²SCAN", "program": "dft", "energy_above_hull_meV_per_atom": 34, "magnetic_order": "none"}, "notes_on_the_results": {"notes": ["Electrons, whose edge lies at the zone-boundary point k = (0.5, 0, 0.5): 18.5 mₑ in the ab plane and 220 along c, with a harmonic mean of 26.6. Their density-of-states mass, with all bands and valleys, is 32.7 mₑ. At the edge's own wavevector, the next band lies 0.39 eV higher. Among the states within 0.1 eV of the edge, that vertical distance falls to about 0.31 eV.", "The gap of these bands, 1.36 eV, is well under HSE06's with spin–orbit coupling, 2.58, so their edges may be other states than the real ones, or have other shapes."], "on_the_method": {"known_error": "We have no test on bands as narrow as its electrons' and holes', whose masses depend strongly on the functional, and whose real carriers often hop as small polarons."}}, "run_times": {"this_property": ["r²SCAN single point with band energies (10 atoms, 96 k-points, bands at 75 k-points): 17 s on 4 vCPUs (AMD EPYC).", "r²SCAN single point with band energies, 3 runs (10 atoms, 96 k-points): from 10 s (bands at 320 k-points) to 15 s (bands at 296 k-points) on 16 vCPUs, summing to 38 s.", "BoltzTraP2, band interpolation and Boltzmann transport (10 atoms, 4 bands, 331 irreducible k-points): 5 s on 4 vCPUs (AMD EPYC).", "Together these used 12 vCPU-minutes."]}}